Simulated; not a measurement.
{"material": "amorphous SiO₂/largely crystalline HfO₂ with an oxide layer of 50% Tb and 50% W", "family": "dipole layers between amorphous silica and largely crystalline hafnia", "design": {"dopant": "W", "codopant": "Tb", "share": 50}, "added_cations_1e14_per_cm2": {"Tb": 3.63, "W": 3.63}, "method": "Learned potentials made this structure. NEP89 quenched the two films, and PET-MAD relaxed them, and then, with every mass set to 25 u, melted the middle of the stack at 5000 K, held it at 3200 K for 4.5 ps, cooled it to 1400 K in 9 ps and then to 100 K, and relaxed it. r²SCAN in our DFT code at 500 eV (PAW, Γ point, dipole correction) then relaxed it for up to 12 steps, towards 0.12 eV/Å. Atoms tagged 0 stayed where the potentials put them, and those tagged 2 moved as one body. The undoped stacks' and crystalline oxides' values were calculated beforehand in our DFT code, with the same PAW files. A threshold shift is the vacuum step of a blank, which is the same stack with a layer of HfO₂, less this stack's. The learned potential is poor for open 4f shells, so it melted Y in place of Tb, and only the DFT relaxation tells the two apart. There Tb is trivalent, with its 4f electrons held in the core, so their levels are left out of the gap.", "check_against_measurements": "This method missed its check: for six elements, differences between mean shifts were 0.32 V off, where 0.25 was allowed and predicting no change gives 0.44. That supports a large change's direction, and not its size. The other quantities are unchecked. No measured shift was compared for Tb. No measured shift was compared for W.", "limits": "There is no silicon channel, gate metal or fixed charge, and the layer was put at the interface by hand. The potentials have no explicit long-range electrostatics. PET-MAD's energies favour large dipoles more than r²SCAN's do, so it probably exaggerates differences between layers. The slab's free faces can set its gap. The melt's height is fixed by an assumed volume for each oxide, which the added thickness mostly repeats.", "note": "This is one small glass. Its step scatters from glass to glass by 0.6 to 1.2 V, depending on the layer, so only the mean of many is a prediction. A state's shares are as our DFT code divides it among the atoms, and another division would give other shares.", "caution": "Some of these results are doubtful; see the notes after them.", "zero_of_the_shifts": "The blank only adds HfO₂ to HfO₂, which should shift nothing, yet its vacuum step lies 0.26 ± 0.05 V from that of the stack with no layer, for an unknown cause. So the zero of these shifts is unsure by about that much, and those from the blank were mostly more negative than the measured ones. This layer's mean shift is negative from the blank and positive from the stack with no layer, so the calculation doesn't show which way it moves a threshold.", "threshold_shift_of_all_cells_V": {"mean": -0.208, "standard_error": 0.063, "cells": 125, "mean_from_the_stack_with_no_layer": 0.048}, "r2SCAN": {"vacuum_step_hafnia_less_silica_eV": -2.211, "slab_gap_eV": 2.165, "highest_filled_state_shares": {"O": 0.95, "Si": 0.03, "Hf": 0.0, "Tb": 0.02, "W": 0.0}, "lowest_empty_state_shares": {"O": 0.36, "Si": 0.0, "Hf": 0.01, "Tb": 0.01, "W": 0.62}, "threshold_shift_V": 1.235, "largest_force_left_eV_per_angstrom": 0.11, "dopants": {"Tb": {"effective_coordination_number": 5.68, "oxygen_bond_angstrom": 2.278, "share_of_its_oxygens_on_Si": 0.43, "share_of_its_oxygens_on_Hf": 0.39}, "W": {"effective_coordination_number": 4.45, "oxygen_bond_angstrom": 1.826, "share_of_its_oxygens_on_Si": 0.18, "share_of_its_oxygens_on_Hf": 0.41}}, "Si_O_Si_bridges": 43, "oxygens_on_one_Si": 11, "O_O_bonds": 0}, "structure_from_the_learned_potentials": {"cell_angstrom": [10.5, 10.5, 30.0], "elements": "O O O O O O Si O Si Si Si O O O O O Si Si Si O O O O O O Si Si Si O O O Si O O O O Si O O O O Si O O O O Si Si O O Si Si O O Si O O O O O Si Si Si Si O O O Si O O O Si O O Hf O O Hf O Hf O O O Hf O Hf O O O O Hf O Hf Hf Hf Hf O O O O O O Hf O O O Hf O Hf O O O O Hf O O Hf Hf O O O Hf O O Hf O Hf O O O Hf Hf O O O Hf Hf O O O O Hf O O O O Tb O O O O O O O O W W O Tb O W O O O Tb O Tb O W O", "tags": "10111001101101000101001001100010000101111001000010001111001111100101010121112212222122111221211121121122211112112222121221122112211122122111222111111111111111111111111111", "positions_angstrom": [[7.904, 2.437, 10.093], [5.072, 6.774, 6.457], [4.352, 7.451, 9.735], [5.918, 1.558, 11.35], [0.979, 6.898, 9.677], [7.881, 7.636, 6.12], [1.552, 8.604, 6.462], [6.659, 8.333, 10.826], [4.365, 5.802, 9.626], [4.148, 9.952, 6.295], [8.024, 9.244, 10.658], [3.768, 4.95, 10.84], [2.979, 3.093, 6.364], [3.677, 2.714, 12.076], [3.766, 5.393, 8.187], [9.77, 1.144, 8.551], [4.413, 2.364, 6.595], [10.412, 5.278, 14.056], [8.202, 1.289, 8.955], [6.02, 5.775, 9.78], [1.189, 4.68, 7.946], [5.832, 3.13, 6.288], [0.61, 8.185, 11.939], [2.469, 7.542, 7.327], [9.342, 5.638, 5.398], [1.791, 6.13, 16.322], [4.369, 1.242, 11.703], [9.357, 4.074, 5.845], [6.7, 7.83, 8.311], [0.802, 9.751, 7.326], [7.796, 1.744, 12.944], [0.252, 5.694, 8.807], [4.373, 0.968, 5.747], [9.897, 6.681, 7.806], [2.63, 5.498, 5.864], [8.362, 6.3, 11.819], [3.447, 0.871, 8.749], [8.388, 9.678, 12.141], [0.827, 9.748, 9.826], [4.118, 0.442, 13.057], [9.852, 4.885, 9.919], [7.42, 2.819, 6.567], [1.883, 1.278, 8.565], [6.072, 3.939, 12.047], [0.444, 3.66, 5.757], [4.423, 2.023, 8.184], [1.805, 4.212, 6.489], [0.62, 0.262, 8.565], [1.088, 6.003, 14.857], [3.784, 10.035, 7.887], [9.432, 7.019, 6.266], [6.34, 7.835, 6.734], [5.029, 9.723, 15.527], [5.473, 4.437, 17.66], [6.007, 7.434, 9.696], [4.156, 5.03, 13.425], [8.34, 2.939, 5.159], [7.462, 1.465, 7.501], [0.176, 5.239, 12.45], [3.722, 0.654, 10.335], [4.398, 4.129, 12.077], [9.368, 5.082, 11.45], [4.145, 4.878, 15.071], [3.541, 6.37, 6.912], [8.438, 3.956, 7.243], [7.691, 10.395, 9.572], [2.795, 9.296, 5.589], [7.169, 2.613, 11.573], [5.598, 9.187, 6.169], [9.225, 8.299, 10.066], [0.24, 7.899, 5.723], [0.355, 8.275, 10.366], [7.852, 2.993, 22.823], [3.379, 6.069, 15.878], [2.366, 6.426, 20.779], [3.698, 6.401, 19.22], [7.851, 9.994, 22.823], [4.013, 1.24, 23.32], [9.505, 6.737, 19.076], [1.348, 6.489, 24.415], [7.895, 1.242, 24.78], [10.38, 6.491, 23.021], [10.379, 2.99, 23.023], [7.957, 2.857, 20.599], [2.642, 4.739, 24.791], [1.348, 2.989, 24.415], [1.276, 8.043, 20.353], [3.875, 1.285, 20.94], [8.883, 1.235, 21.26], [7.895, 4.741, 24.778], [6.602, 2.988, 24.41], [6.989, 0.692, 19.335], [9.265, 4.74, 23.307], [2.172, 2.841, 20.64], [4.916, 4.713, 19.599], [8.068, 9.94, 20.702], [0.202, 1.239, 24.836], [1.566, 1.685, 15.926], [10.377, 10.415, 17.09], [5.456, 1.238, 24.841], [4.01, 1.413, 17.35], [6.858, 2.216, 17.096], [1.348, 9.988, 24.416], [0.201, 4.74, 24.837], [2.602, 6.492, 22.834], [1.213, 4.8, 20.472], [2.459, 2.838, 17.306], [6.059, 3.051, 20.078], [4.966, 1.347, 19.13], [10.378, 9.989, 23.024], [8.936, 2.596, 18.853], [3.754, 4.732, 21.251], [5.126, 9.989, 23.028], [6.602, 6.488, 24.409], [2.643, 1.242, 24.792], [5.455, 8.238, 24.841], [5.056, 7.981, 19.505], [9.265, 1.24, 23.308], [1.36, 1.105, 20.99], [2.6, 2.994, 22.832], [7.853, 6.493, 22.822], [8.163, 6.674, 20.538], [3.797, 8.17, 21.175], [2.643, 8.241, 24.789], [4.015, 8.239, 23.318], [9.147, 8.293, 21.266], [0.376, 8.589, 18.595], [5.455, 4.739, 24.84], [7.894, 8.24, 24.777], [1.143, 2.742, 18.804], [2.552, 10.044, 20.582], [8.534, 0.85, 17.805], [0.201, 8.238, 24.837], [5.126, 2.989, 23.028], [6.777, 8.439, 20.375], [6.602, 9.988, 24.41], [9.266, 8.239, 23.307], [7.562, 9.796, 16.721], [3.606, 3.133, 19.119], [6.865, 7.662, 14.716], [5.127, 6.488, 23.026], [4.013, 4.739, 23.319], [2.6, 9.995, 22.833], [6.324, 6.083, 19.892], [1.244, 7.368, 17.202], [5.697, 7.787, 17.498], [9.378, 8.075, 13.073], [8.239, 4.705, 17.312], [1.47, 4.749, 17.161], [9.047, 6.064, 14.37], [9.22, 9.834, 19.078], [3.624, 3.424, 15.53], [4.428, 9.884, 19.315], [10.436, 1.171, 13.787], [1.767, 9.932, 18.798], [0.453, 0.085, 15.352], [6.852, 3.935, 16.596], [7.625, 3.602, 14.821], [10.261, 4.534, 18.731], [8.805, 4.684, 20.912], [6.321, 8.688, 16.073], [9.888, 9.26, 14.83], [8.542, 3.784, 12.13], [8.908, 1.505, 15.732], [3.619, 0.872, 15.062], [5.767, 5.062, 15.321], [7.119, 5.5, 13.502], [10.239, 3.708, 14.487], [9.027, 2.338, 14.142], [2.004, 9.797, 15.117]]}, "structure_after_r2SCAN": {"cell_angstrom": [10.5, 10.5, 30.0], "elements": "O O O O O O Si O Si Si Si O O O O O Si Si Si O O O O O O Si Si Si O O O Si O O O O Si O O O O Si O O O O Si Si O O Si Si O O Si O O O O O Si Si Si Si O O O Si O O O Si O O Hf O O Hf O Hf O O O Hf O Hf O O O O Hf O Hf Hf Hf Hf O O O O O O Hf O O O Hf O Hf O O O O Hf O O Hf Hf O O O Hf O O Hf O Hf O O O Hf Hf O O O Hf Hf O O O O Hf O O O O Tb O O O O O O O O W W O Tb O W O O O Tb O Tb O W O", "tags": "10111001101101000101001001100010000101111001000010001111001111100101010121112212222122111221211121121122211112112222121221122112211122122111222111111111111111111111111111", "positions_angstrom": [[7.917, 2.446, 10.055], [5.072, 6.774, 6.457], [4.388, 7.364, 9.806], [6.008, 1.388, 11.282], [0.997, 6.875, 9.675], [7.881, 7.636, 6.12], [1.552, 8.604, 6.462], [6.704, 8.269, 10.822], [4.42, 5.724, 9.622], [4.148, 9.952, 6.295], [8.047, 9.208, 10.693], [3.894, 4.779, 10.81], [2.979, 3.093, 6.364], [3.809, 2.53, 12.098], [3.766, 5.393, 8.187], [9.77, 1.144, 8.551], [4.413, 2.364, 6.595], [10.595, 5.029, 13.964], [8.202, 1.289, 8.955], [6.077, 5.713, 9.714], [1.189, 4.68, 7.946], [5.832, 3.13, 6.288], [0.715, 8.157, 11.941], [2.469, 7.542, 7.327], [9.342, 5.638, 5.398], [1.978, 5.71, 16.256], [4.469, 1.067, 11.657], [9.357, 4.074, 5.845], [6.7, 7.83, 8.311], [0.802, 9.751, 7.326], [7.891, 1.554, 12.857], [0.252, 5.694, 8.807], [4.373, 0.968, 5.747], [9.897, 6.681, 7.806], [2.63, 5.498, 5.864], [8.402, 6.086, 11.788], [3.447, 0.871, 8.749], [8.394, 9.581, 12.194], [0.811, 9.739, 9.82], [4.275, 0.169, 12.944], [9.881, 4.804, 9.867], [7.42, 2.819, 6.567], [1.883, 1.278, 8.565], [6.188, 3.766, 12.015], [0.444, 3.66, 5.757], [4.423, 2.023, 8.184], [1.805, 4.212, 6.489], [0.62, 0.262, 8.565], [1.33, 5.634, 14.766], [3.784, 10.035, 7.887], [9.432, 7.019, 6.266], [6.34, 7.835, 6.734], [5.032, 9.182, 15.446], [5.556, 3.906, 17.546], [6.041, 7.376, 9.696], [4.294, 4.809, 13.419], [8.34, 2.939, 5.159], [7.462, 1.465, 7.501], [0.288, 5.112, 12.35], [3.737, 0.579, 10.306], [4.512, 3.953, 12.048], [9.445, 4.912, 11.408], [4.319, 4.516, 15.04], [3.541, 6.37, 6.912], [8.438, 3.956, 7.243], [7.77, 10.374, 9.605], [2.795, 9.296, 5.589], [7.23, 2.457, 11.548], [5.598, 9.187, 6.169], [9.265, 8.225, 10.178], [0.24, 7.899, 5.723], [0.415, 8.256, 10.379], [8.065, 2.443, 22.685], [3.576, 5.686, 15.892], [2.566, 5.892, 20.649], [3.896, 5.875, 19.098], [8.064, 9.444, 22.685], [4.226, 0.69, 23.182], [9.709, 6.23, 18.986], [1.561, 5.939, 24.277], [8.109, 0.692, 24.642], [10.593, 5.941, 22.883], [10.592, 2.44, 22.885], [8.153, 2.303, 20.465], [2.856, 4.189, 24.653], [1.561, 2.439, 24.278], [1.49, 7.526, 20.257], [4.095, 0.748, 20.818], [9.095, 0.686, 21.123], [8.108, 4.191, 24.64], [6.816, 2.438, 24.272], [7.179, 0.202, 19.237], [9.478, 4.19, 23.169], [2.376, 2.316, 20.52], [5.118, 4.187, 19.49], [8.257, 9.409, 20.547], [0.415, 0.689, 24.698], [1.712, 1.319, 15.798], [10.542, 10.078, 16.98], [5.669, 0.688, 24.703], [4.18, 0.939, 17.223], [7.046, 1.746, 16.985], [1.562, 9.438, 24.278], [0.414, 4.19, 24.699], [2.815, 5.942, 22.696], [1.408, 4.279, 20.385], [2.654, 2.404, 17.191], [6.255, 2.532, 19.97], [5.158, 0.837, 18.995], [10.591, 9.439, 22.886], [9.14, 2.095, 18.733], [3.95, 4.198, 21.129], [5.339, 9.439, 22.89], [6.815, 5.938, 24.271], [2.856, 0.692, 24.654], [5.668, 7.688, 24.703], [5.259, 7.452, 19.376], [9.479, 0.69, 23.17], [1.586, 0.576, 20.864], [2.814, 2.444, 22.694], [8.066, 5.943, 22.684], [8.352, 6.144, 20.421], [4.018, 7.628, 21.047], [2.856, 7.691, 24.651], [4.228, 7.689, 23.18], [9.349, 7.771, 21.125], [0.542, 8.086, 18.528], [5.668, 4.189, 24.702], [8.108, 7.69, 24.639], [1.35, 2.258, 18.686], [2.771, 9.508, 20.447], [8.725, 0.394, 17.645], [0.414, 7.688, 24.7], [5.339, 2.439, 22.89], [6.961, 7.899, 20.284], [6.816, 9.438, 24.272], [9.479, 7.689, 23.169], [7.632, 9.465, 16.532], [3.803, 2.606, 19.021], [7.0, 7.31, 14.565], [5.34, 5.938, 22.888], [4.226, 4.189, 23.181], [2.814, 9.445, 22.695], [6.523, 5.558, 19.745], [1.411, 6.942, 17.116], [5.946, 7.314, 17.386], [9.407, 7.862, 12.945], [8.338, 4.261, 17.347], [1.648, 4.321, 17.075], [9.245, 5.798, 14.351], [9.358, 9.295, 18.892], [3.8, 3.044, 15.434], [4.628, 9.358, 19.176], [10.553, 0.874, 13.583], [1.934, 9.423, 18.694], [0.51, -0.214, 15.204], [7.008, 3.482, 16.537], [7.825, 3.275, 14.798], [10.433, 4.033, 18.639], [8.995, 4.141, 20.776], [6.432, 8.279, 15.953], [9.868, 9.013, 14.748], [8.699, 3.59, 12.137], [9.184, 1.222, 15.609], [3.72, 0.419, 14.96], [5.936, 4.672, 15.299], [7.283, 5.22, 13.53], [10.448, 3.431, 14.326], [9.224, 2.084, 13.99], [2.023, 9.442, 14.891]]}, "notes_on_the_results": {"known_limit": "Where our DFT code holds a lanthanide's 4f shell in the core, it uses pslibrary's PAW files with an added f projector. That projector was set by agreement with VASP, so a repeat in VASP isn't wholly independent. "}, "run_times": ["melt and quench of 2 cells with the learned potential PET-MAD, 64 runs (170 atoms): 2,822 to 5,839 s each on 4 vCPUs (AMD EPYC, Intel Xeon).", "r²SCAN relaxation in our DFT code, 128 runs (170 atoms): 163 to 1,241 s each on 16 vCPUs (AMD EPYC, Intel Xeon).", "HSE06 single point in our DFT code, 3 runs (170 atoms): 606 to 1,069 s each on 16 vCPUs (AMD EPYC, Intel Xeon)."]}